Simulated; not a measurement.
{"formula": "FrCmCl4", "space_group": "P-1", "property": "relaxed structure and formation energy", "method": {"name": "r²SCAN+rVV10", "program": "dft", "known_error": "On compounds of Pa to Cm in our tests, with or without rVV10, it missed over 50 measured formation enthalpies by 0.07 to 0.08 eV per atom and 147 volumes by 2.2% on average."}, "notes": ["DFT took every step of the relaxation. No distortion of lower symmetry was looked for, except any that an order of spins or orbitals brings, so the crystal may be unstable against one.", "The values with spin–orbit coupling rest on a further run, with no atom moved and the spins started along c. All the others leave it out. With Pa to Cm we haven't tested the coupling's effect on the formation energy against measurement, and it can differ much between functionals and between programs.", "The hull is built from a list of measured and predicted phases of these elements, in the same method. Most of those were relaxed by a learned potential and then loosely by DFT, which in a few left the potential's cell as it was.", "The density takes Cm's mass number as 247.", "A label such as Cl1 counts that element's sites, in the structure's order.", "Our list of phases has no other structure of this formula, so none was compared.", "Nearly all the compounds of Cm and Fr from which the hull is built are copies of like elements' compounds, so a missing competing phase is likelier than usual.", "Francium and curium have no stable isotopes, so this crystal is radioactive.", "The gap of a halide in r²SCAN+rVV10 is typically 25 to 35% too narrow, by our tests.", "With spin–orbit coupling a gap in r²SCAN+rVV10 is usually too narrow, so it needn't be nearer the real one than the gap without.", "r²SCAN+rVV10 can choose the wrong magnetic order, or give one to a crystal that really has none."], "values": {"formation_energy_eV_per_atom": -2.537, "energy_above_hull_meV_per_atom": 10, "band_gap_eV": 4.12, "gap_is_direct": false, "least_direct_gap_eV": 4.14, "density_g_per_cm3": 5.4, "volume_Å3_per_atom": 31.38, "magnetic_order": "antiferromagnetic", "kind_of_order_is_decided_in_this_method": true, "net_moment_μB_per_formula_unit": 0.0, "formation_energy_with_spin_orbit_eV_per_atom": -2.521, "band_gap_with_spin_orbit_eV": 3.66, "dimensions_of_bonding": 3, "is_polar": false, "nearest_neighbours_Å": {"Cm–Cl": 2.69, "Fr–Cl": 3.42}, "neighbours": {"Fr": "10 Cl at 3.42 to 4.43 Å and 1 Fr at 4.23 Å [1 more Cl at 5.20 Å]", "Cm": "7 Cl at 2.69 to 2.93 Å", "Cl1": "2 Cm at 2.77 Å (99° apart) and 2 Fr at 3.48 and 3.56 Å", "Cl2": "2 Cm at 2.79 and 2.82 Å (108° apart) and 3 Fr (1 at 3.62, 1 at 3.97 and 1 at 4.43 Å)", "Cl3": "1 Cm at 2.71 Å and 4 Fr at 3.54 to 3.73 Å", "Cl4": "2 Cm at 2.69 and 2.93 Å (105° apart) and 1 Fr at 3.42 Å"}, "lowest_mixture_of_other_formulas": [{"formula": "FrCm2Cl7", "space_group": "Pnma", "share_of_atoms": 0.556, "formation_energy_eV_per_atom": -2.588, "structure_is_by_analogy": true}, {"formula": "Fr2CmCl5", "space_group": "Pnma", "share_of_atoms": 0.444, "formation_energy_eV_per_atom": -2.495, "structure_is_by_analogy": true}], "energy_above_that_mixture_meV_per_atom": 10}, "structure": {"cell": {"a": 6.49, "b": 6.951, "c": 8.561, "alpha": 90.1, "beta": 96.81, "gamma": 100.83}, "sites": [["Fr", "2i", 0.2464, 0.2787, 0.0493], ["Cm", "2i", 0.1882, 0.7967, 0.4474], ["Cl", "2i", 0.1001, -0.0033, 0.7041], ["Cl", "2i", 0.1233, 0.5138, 0.6819], ["Cl", "2i", 0.304, 0.7806, 0.1545], ["Cl", "2i", 0.4076, 0.2041, 0.4363]], "relaxed_in": "r²SCAN+rVV10", "before_relaxation": {"source": "a guess, made by putting other elements into another crystal's structure, with its cell estimated from like compounds, by learned potentials and a fit to DFT's volumes", "space_group": "P-1", "cell": {"a": 7.005, "b": 7.094, "c": 8.387, "alpha": 90.13, "beta": 90.97, "gamma": 103.5}, "sites": [["Fr", "2i", 0.2378, 0.2852, 0.0373], ["Cm", "2i", 0.2, 0.8052, 0.4484], ["Cl", "2i", 0.0677, 0.0018, 0.6975], ["Cl", "2i", 0.0971, 0.509, 0.6796], ["Cl", "2i", 0.3267, 0.7846, 0.147], ["Cl", "2i", 0.4363, 0.2021, 0.4247]]}}, "notes_on_the_results": {"notes": ["Through its 7 Cl, Cm shares edges with 3 Cm. That count leaves out Fr.", "The formation energy is relative to bcc Fr (a calculated form, as the solid has never been made), antiferromagnetic distorted double hcp Cm and Cl₂ molecules.", "The band gap is indirect, from the zone-boundary point k = (0, 0, 0.5) to the zone-boundary point k = (0.5, −0.5, 0). The least direct gap lies at the zone-boundary point k = (0, 0, 0.5). Here k is in the reciprocal axes of the conventional cell."]}, "run_times": {"relaxation_and_ground_state": ["r²SCAN+rVV10 single point, 27 runs (spin-polarised): from 10 s (12 atoms, 24 k-points, light settings) to 2.8 min (12 atoms, 120 k-points) on 16 vCPUs, summing to 18 min.", "r²SCAN+rVV10 single point, 3 runs (12 atoms, 18 k-points, spin-polarised, light settings): 60 to 65 s each on 4 vCPUs (Intel Xeon), summing to 3.1 min.", "r²SCAN+rVV10 relaxation, 2 runs (12 atoms, 24 k-points, spin-polarised): 63 s (2 steps) and 5.5 min (9 steps) on 16 vCPUs (Intel Xeon).", "r²SCAN+rVV10 single point with band energies, 3 runs (12 atoms, spin-polarised): from 62 s (18 k-points, bands at 13 k-points) to 3.1 min (120 k-points, bands at 37 k-points) on 16 vCPUs (Intel Xeon), summing to 7.3 min.", "r²SCAN+rVV10+SOC single point with band energies, 2 runs (12 atoms, 18 k-points): 3.3 min (bands at 13 k-points) and 12 min (with a search for the band edges over many further k-points) on 16 vCPUs.", "Together these used 13 vCPU-hours."]}}